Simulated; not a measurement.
{"formula": "FrHgPo", "space_group": "Immm", "property": "band gap", "method": {"name": "HSE06, without phonons or spin–orbit coupling, but for the values that name the coupling", "program": "dft", "known_error": "In our tests on 27 semiconductors to which it gave under 1 eV, HSE06 missed the measured gap by 0.2 eV on average."}, "notes": ["HSE06's band edges were sought on its k-mesh, at points where the ground state's bands lie at or near their edges, and where its own levels pointed to a narrower gap. So a place that symmetry doesn't fix is usually taken from those bands, and is only rough.", "The change that spin–orbit coupling makes to the gap is from HSE06 made self-consistent with it.", "In our tests on 16 gaps under 4 eV, HSE06 with the coupling was 0.2 eV narrower than measured on average, and it can be 1 eV narrower in an ionic crystal.", "Coordinates of k are in the reciprocal axes of the conventional cell.", "The remaining notes are on the crystal's structure and ground state.", "Nearly all the compounds of Fr and Po from which the hull is built are copies of like elements' compounds, so a missing competing phase is likelier than usual."], "caution": "Some of these results are doubtful; see the notes after them.", "structure": {"cell": {"a": 4.816, "b": 10.193, "c": 10.683}, "sites": [["Fr", "4g", 0, 0.2253, 0], ["Hg", "4i", 0, 0, 0.3714], ["Po", "4j", 0.5, 0, 0.2128]], "relaxed_in": "r²SCAN+rVV10", "starting_structure": "a guess, made by putting other elements into another crystal's structure, with its cell estimated from like compounds, by learned potentials and a fit to DFT's volumes"}, "values": {"band_gap_eV": 0.37, "gap_type": "direct", "valence_top_at": "near k = (0, 0, 0.52)", "conduction_bottom_at": "near k = (0, 0, 0.52)", "least_direct_gap_eV": 0.37, "band_gap_with_spin_orbit_eV": 0.0}, "ground_state": {"method": "r²SCAN+rVV10", "program": "dft", "energy_above_hull_meV_per_atom": 0, "band_gap_eV": 0.17, "band_gap_with_spin_orbit_eV": 0.0, "magnetic_order": "none"}, "notes_on_the_results": {"notes": ["With the coupling, any gap is under 0.05 eV."]}, "run_times": {"this_property": ["HSE06 single point with band energies, 3 runs (6 atoms, 81 k-points): from 27 s (bands at 10 k-points) to 35 s (bands at 9 k-points) on 32 vCPUs (Intel Xeon), summing to 94 s.", "HSE06 single point with band energies, 8 runs (6 atoms): from 13 s (24 k-points, bands at 3 k-points) to 53 s (45 k-points, bands at 11 k-points) on 16 vCPUs, summing to 4.6 min.", "HSE06+SOC single point with band energies (6 atoms, 45 k-points, bands at 2 k-points): 12 min on 32 vCPUs (Intel Xeon).", "Together these used 8.3 vCPU-hours."]}}